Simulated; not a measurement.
{"formula": "Tm2V2O7", "space_group": "Fd-3m", "property": "lattice thermal conductivity", "of": {"temperature_K": 600}, "method": {"name": "the phonons' Boltzmann equation with three-phonon, four-phonon and isotope scattering but none by spins, and wave-like tunnelling between branches, on forces from r²SCAN+U", "program": "Our DFT code, phono3py 4.13 and FourPhonon 1.3, with our own scripts for the force constants", "known_error": "In our tests near 300 K, some in PBEsol, crystals that were too anharmonic for this method or had imaginary modes came out at 0.3 to 4 times the measured value."}, "notes": ["The crystal is taken as perfectly ordered, and any mixing of its elements on one kind of site, as in a solid solution, would usually lower the conductivity, and greatly if their masses differ widely.", "The forces are those of the ferromagnetic state that was calculated, at 0 K. Heat that the spins carry is left out, and so is their scattering of phonons. That scattering would lower the lattice's part, above all where the spins are disordered. In our test at 300 K, MnF₂, MnO and MnTe, and NiO and Fe₂O₃ with a U, came out at 0.7 to 1.4 times their measured conductivities, but Cr₂O₃ at 3.4 times.", "Wavevectors q are in the reciprocal axes of the conventional cell.", "Our tests of these vibrations against measurement had no crystal with a partly filled 4f shell in the core.", "The remaining notes are on the crystal's structure and ground state.", "Tm is calculated as trivalent, with its 4f electrons held in the core, so their moment and levels are left out. Its PAW file is pslibrary's, regenerated with an added f projector that was set by agreement with VASP.", "Tm's empty 4f level may really lie below the conduction band, and narrow the gap.", "r²SCAN+U can choose the wrong magnetic order, or give one to a crystal that really has none.", "A U can give moments to a compound with one d electron that really has none, as it does the metal SrVO₃, and VO₂, whose ions really pair."], "caution": "Some of these results are doubtful; see the notes after them.", "values": {"conductivity_W_per_m_K": null}, "structure": {"origin_choice": 2, "cell": {"a": 9.903}, "sites": [["Tm", "16c", 0, 0, 0], ["V", "16d", 0.5, 0.5, 0.5], ["O", "8a", 0.125, 0.125, 0.125], ["O", "48f", 0.4176, 0.125, 0.125]], "relaxed_in": "r²SCAN+U (U = 1 eV on V)", "starting_structure": "a calculated one from the Materials Project"}, "ground_state": {"method": "r²SCAN+U", "program": "our DFT code", "energy_above_hull_meV_per_atom": 33, "magnetic_order_without_4f_moments": "ferromagnetic"}, "notes_on_the_results": {"notes": ["The conductivity isn't settled, since at 600 K the calculated widths of its phonons are on average 22.8% of their frequencies, counting none as over 100%, and we trust this perturbation theory only up to 8%. The fitted force constants give no imaginary phonon.", "The solution itself came to 1.63 W/(m K), as a mean over directions. That and the figures below may be far off, and count as no values. In our tests, crystals that were too anharmonic mostly came out at 0.4 to 0.9 times their measured conductivities, but CuI at 4 times. The force constants were fitted to the forces in 32 randomly displaced supercells, with Born charges found by perturbation theory in our DFT code with PBEsol+U, on the crystal as relaxed in that, with a U of 2.4 eV on V.", "The heat capacity is 3.50 MJ/(m³ K). In displacements as large as classical thermal motion's, the cubic forces are 20% of the harmonic ones. The strongest bonds set that figure, which says little of a loosely held atom. Over all the modes, most of which carry little heat, the phonons' widths are on average 22.8% of their frequencies. Four-phonon collisions make 23% of the scattering of those that carry the heat.", "Half of the heat is carried by phonons below 135 cm⁻¹, and nine tenths below 497, in a spectrum that reaches 778. Half is carried by free paths of over 0.39 nm, in modes that hold 3.4% of the heat capacity. Half is carried by phonons that are faster than 2.5 km/s, and half by those that live longer than 0.17 ps. These medians follow whichever modes still carry the heat, so more scattering can raise them.", "By frequency, in steps of 100 cm⁻¹ from zero, the shares of the heat are 45, 22, 11, 6, 6 and 5%, with 5% above 600. By branch, counted from the lowest at each wavevector, the first 6 carry 11, 11, 2, 1, 1 and 16%, and the other 60 together 57%.", "These are the 8 modes with the largest shares of the heat on this mesh of 343 wavevectors, each with its number of equivalent wavevectors, its frequency, speed and lifetime, and their joint share: branch 6 at q = (1/7, 1/7, 1/7), ×8, 51 cm⁻¹, 5.0 km/s, 2.0 ps, 9.6%; branch 1 at q = (1/7, 1/7, 1/7), ×8, 30 cm⁻¹, 3.1 km/s, 3.8 ps, 7.1%; branch 2 at q = (1/7, 1/7, 1/7), ×8, 30 cm⁻¹, 3.1 km/s, 3.8 ps, 7.1%; branch 6 at q = (2/7, 0, 0), ×6, 62 cm⁻¹, 4.8 km/s, 1.7 ps, 5.2%; branch 19 at q = (3/7, 1/7, 1/7), ×24, 179 cm⁻¹, 5.4 km/s, 0.15 ps, 1.5%; branch 1 at q = (2/7, 0, 0), ×6, 31 cm⁻¹, 2.7 km/s, 1.5 ps, 1.5%; branch 2 at q = (2/7, 0, 0), ×6, 31 cm⁻¹, 2.7 km/s, 1.5 ps, 1.5%; branch 1 at q = (3/7, 1/7, 1/7), ×24, 47 cm⁻¹, 1.9 km/s, 0.80 ps, 1.1%. The modes nearest Γ also stand for the longer waves that the mesh misses, so their shares, and those of the lowest frequencies, depend on the mesh. The four-phonon rates are sampled at random, so the lifetime and share of a mode that is scattered mostly that way can be far off.", "It would be 8% higher without four-phonon scattering, the same with one isotope of each element, and the same by relaxation times. Tunnelling between modes gives 76% of it, or 1.2 W/(m K), which is left out of the shares of the heat above. Our own correction for the longest sound waves, which phono3py's mesh samples poorly, gives 3% of the conductivity. In grains of 100 nm, whose walls scatter every phonon, it is 1.61 W/(m K), or 99% as much. That includes 1.2 W/(m K) of tunnelling, which was calculated again with the walls' scattering added to the modes' widths. Of the heat in those grains, tunnelling aside, half is carried below 140 cm⁻¹ and nine tenths below 520, and the lowest three branches carry 23%. Tunnelling isn't calculated again for the mean values without four-phonon scattering and with one isotope of each element, but is held at 1.2 W/(m K).", "By the fitted force constants, the lowest optical mode at Γ is 46 cm⁻¹, with 99% of its kinetic energy on Tm; and the lowest mode of the waves that double the cell, at L, is 47 cm⁻¹, moving the atoms mostly across the wavevector, with 100% of its kinetic energy on Tm. A mode can be low because its atoms are heavy, so these shares needn't show which atom is held most loosely.", "At 600 K its phonons are strongly damped. Heat then also shifts their frequencies, which is left out, and can change the value by a third or more. The 4f levels of Tm, which scatter phonons and hold heat in a real crystal, are left out.", "A separate calculation of its harmonic spectrum, by frozen waves, found no imaginary mode at its own wavevectors.", "The remaining notes are on the crystal's structure and ground state.", "Learned potentials relaxed some other structures of this formula and put them higher, and DFT didn't calculate them, so one may still be lower."]}, "run_times": {"this_property": ["Drawing of randomly displaced supercells: 1 s on 4 vCPUs (AMD EPYC).", "Our DFT code, r²SCAN+U single point, 36 runs (spin-polarised): from 43 s (66 atoms, 9 k-points) to 3.4 min (110 atoms, 16 k-points) on 16 vCPUs (AMD EPYC), summing to 59 min.", "Our DFT code, PBEsol+U single point, 5 runs (22 atoms, spin-polarised): from 8 s (3×3×3 k-mesh, light settings) to 26 s (4×4×4 k-mesh) on 4 vCPUs, summing to 82 s.", "Our DFT code, PBEsol+U search for the lowest filling of the orbitals, 2 runs (22 atoms, spin-polarised, light settings): 8 s (16 k-points) and 49 s (2×2×2 k-mesh) on 4 vCPUs.", "Our DFT code, PBEsol+U relaxation (22 atoms, 4×4×4 k-mesh, spin-polarised, 5 steps): 55 s on 4 vCPUs (AMD EPYC).", "Our DFT code, PBEsol+U single point with band energies (22 atoms, 6×6×6 k-mesh, bands at 30 k-points, spin-polarised): 10 s on 16 vCPUs (AMD EPYC).", "Our DFT code, PBEsol+U single point with band energies (22 atoms, 6×6×6 k-mesh, bands at 12 k-points, spin-polarised): 30 s on 4 vCPUs (AMD EPYC).", "Our DFT code, PBEsol+U DFPT permittivity and Born charges with their ground state (22 atoms, 5×5×5 k-mesh, 6×6×6 k-mesh for the field's response in a reduced basis, spin-polarised): 2.8 min on 16 vCPUs (AMD EPYC).", "phono3py and FourPhonon, phonon Boltzmann transport with three-phonon scattering and randomly sampled four-phonon processes, after a fit of force constants to given forces (22 atoms, 343 three-phonon q-points): 66 s on 16 vCPUs (AMD EPYC).", "Together these used 17 vCPU-hours."]}}